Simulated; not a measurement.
{"molecule": "AsH(tBu)", "what": "The cross section and rate for the ionisation of (tert-butyl)hydridoarsenic by electrons, with its polarisability, in the gas", "formula": "C4H10As", "ligands": {"tBu": "tert-butyl"}, "about": "Each species is calculated as one molecule in vacuum, in its lowest form found. Molecules are chosen to fill series, and some have never been made.", "series": ["The ions of MH(tBu), in the gas", "The ions of AsHX, in the gas", "The ions of AsHₙ(tBu), in the gas"], "method": {"structure": "The lowest form found of the neutral, a doublet, from starts that the learned potential OrbMol-v2 proposed. It was relaxed in ωB97X-D3(BJ), in PySCF.", "cross_section": "The binary-encounter-Bethe (BEB) model of Kim and Rudd (Phys. Rev. A 50, 3954), a formula with no fitted constant, on the binding and kinetic energies of Hartree–Fock orbitals from PySCF 2.15.1. Those are in def2-TZVP. The level with the largest share (96%) of the orbital that ωB97X-D3(BJ)'s ion lacks is moved to ωB97M-V's vertical ionisation energy, as is any that lies above that, and the others keep Hartree–Fock's energies, which are often too deep. The rates depend strongly on those levels, so they're rougher than the peak. It's the total over all the ions that a collision gives, but leaves out excitation followed by autoionisation. Orbitals of like energies are listed together. Atoms beyond Ne have that basis uncontracted, and SBKJC core potentials, after Huo and Kim (Chem. Phys. Lett. 319, 576). Ionisation from those cores is left out.", "on_G₀W₀'s_levels": "The same sum, on ωB97X-D3(BJ)'s orbitals in that basis, with their binding energies from PySCF's G₀W₀ (density-fitted, by analytic continuation), and with no level moved. Each estimates a band of the photoelectron spectrum, without spin–orbit coupling, though beyond about 20 eV a real band often breaks up into satellites. Levels that DFT puts deeper than 40 eV only keep DFT's energies, and are marked so. A level's make-up is Löwdin's, in the free atoms' orbitals. Each spin has levels of its own, which only roughly stand for the ion's multiplets.", "dipole_and_polarisability": "ωB97M-V without its VV10 term, in PySCF, with all electrons in x2c-TZVPPall and diffuse functions. The polarisability is the electronic part alone, from the dipole in small static fields."}, "checks_against_measurements": ["On 13 measured peak cross sections of main-group molecules (etchants, CO2 and halides of Si, Ga, Ge and Sn), BEB on Hartree–Fock's levels is off by a mean of 1.54 Å² (20.6%), and it misses the limits that were set beforehand (20% in values, 50% in their differences, and 85% of those with the right sign). Its mean signed error is -9.8%, and its largest is 3.71 Å². Its differences between related molecules are 38% off, and 10 of the 11 that are clearly not zero have the right sign. On those 13, BEB on G₀W₀'s levels is off by 22.7%, and misses the limits too. On 7 more (alcohols, oxides of nitrogen and C2H2), which are too few to judge, the two are off by 12.5% and 20.6%, or 16.1% and 19.5% with a rough value for SiMe4.", "The rates, and the cross sections away from the peak, aren't checked.", "On 240 measured photoelectron bands up to 20 eV, of 50 small closed-shell molecules with no metal (matched in order), G₀W₀ is off by a mean of 0.24 eV (1.6%) and at most 1.0 eV, which passes the limit of 3% that was set beforehand. On 58 measured first bands of closed shells, many with heavy atoms, G₀W₀ is off by a mean of 0.15 eV (1.3%) and at most 0.5 eV, which passes the limit of 3% that was set beforehand. Radicals' aren't checked.", "On 16 measured polarisabilities (of hydrides, halides, three metallocenes and OsO4), ωB97M-V is off by a mean of 0.31 Å³ (3.6%), which passes the limit of 6% that was set beforehand, as do its trends. It had no case like this one, so this counts as unchecked."], "vertical_ionisation_energy_eV": {"ωB97M-V": 8.23, "PBE0-D3(BJ)": 8.32, "r²SCAN-D4": 8.44, "B2GP-PLYP-D3(BJ)": 8.26, "CCSD(T)": 8.3}, "Hartree–Fock_orbitals_[binding_eV,kinetic_eV,electrons]": [[9.0, 15.2, 1, "moved to the ionisation energy"], [9.6, 21.1, 1], [9.9, 22.4, 1], [11.8, 20.8, 2], [12.9, 33.5, 4], [14.1, 28.3, 2], [14.8, 26.4, 4], [16.2, 23.8, 2], [16.4, 24.9, 4], [19.0, 25.5, 1], [19.6, 30.7, 1], [21.7, 22.9, 1], [22.8, 16.7, 1], [25.4, 34.7, 4], [29.7, 33.5, 2], [305.6, 435.9, 8]], "BEB_cross_section_Å²": {"10 eV": 0.326, "12 eV": 1.0, "15 eV": 2.52, "20 eV": 5.89, "30 eV": 10.7, "50 eV": 14.4, "70 eV": 15.0, "100 eV": 14.3, "200 eV": 11.1, "500 eV": 6.34, "1000 eV": 3.81}, "its_peak": {"eV": 68, "Å²": 15.0}, "BEB_rate_coefficient_for_Maxwellian_electrons_m³_per_s": {"kT = 2 eV": {"value": 5.5e-16, "with_the_methods'_highest_and_lowest_ionisation_energies": [5.1e-16, 5.5e-16]}, "kT = 3 eV": {"value": 3.8e-15, "with_the_methods'_highest_and_lowest_ionisation_energies": [3.6e-15, 3.8e-15]}, "kT = 5 eV": {"value": 2.2e-14, "with_the_methods'_highest_and_lowest_ionisation_energies": [2.2e-14, 2.2e-14]}, "kT = 10 eV": {"value": 1.1e-13, "with_the_methods'_highest_and_lowest_ionisation_energies": [1.1e-13, 1.1e-13]}}, "on_G₀W₀'s_levels": {"G₀W₀_levels_[binding_eV,kinetic_eV,electrons,make-up]": [[8.5, 15.5, 1, "95% As 4p"], [9.4, 22.6, 1, "51% As 4p, 27% C 2p"], [9.7, 23.5, 1, "49% As 4p, 30% C 2p"], [11.2, 21.5, 1, "35% H 1s, 34% As 4p"], [11.4, 21.3, 1, "35% As 4p, 35% H 1s"], [12.1, 33.9, 4, "72% C 2p, 24% H 1s"], [13.3, 29.1, 2, "57% C 2p, 42% H 1s"], [13.9, 26.8, 4, "60% C 2p, 36% H 1s"], [15.2, 25.3, 5, "63% C 2p, 28% H 1s"], [15.4, 23.5, 1, "57% C 2p, 29% H 1s"], [17.5, 31.3, 2, "36% C 2p, 28% H 1s"], [19.5, 18.9, 1, "40% As 4s, 27% C 2p"], [20.0, 16.4, 1, "50% As 4s, 23% C 2p"], [22.5, 35.5, 4, "48% C 2s, 33% H 1s"], [25.6, 33.9, 2, "64% C 2s"], [279.6, 435.5, 8, "99% C 1s", "DFT's"]], "BEB_cross_section_Å²": {"10 eV": 0.311, "12 eV": 1.04, "15 eV": 2.94, "20 eV": 6.82, "30 eV": 12.2, "50 eV": 16.0, "70 eV": 16.5, "100 eV": 15.7, "200 eV": 12.0, "500 eV": 6.85, "1000 eV": 4.1}, "its_peak": {"eV": 66, "Å²": 16.5}, "BEB_rate_coefficient_for_Maxwellian_electrons_m³_per_s": {"kT = 2 eV": 5.9e-16, "kT = 3 eV": 4.2e-15, "kT = 5 eV": 2.5e-14, "kT = 10 eV": 1.2e-13}, "agreement": "Its first level, at 8.45 eV, is 3% above ωB97M-V's vertical ionisation energy without its spin–orbit shift. Its peak is 10% above that on Hartree–Fock's levels, and its rate at kT = 3 eV is 12% above theirs."}, "in_ωB97M-V": {"dipole_moment_D": 1.11, "mean_polarisability_Å³": 12.6}, "atoms_in_ωB97X-D3(BJ)_Å": "As 0.000 0.000 0.000; H 0.897 1.075 0.611; C 1.319 0.981 -2.367; C 1.181 -0.317 -1.562; C 2.555 -0.789 -1.073; C 0.520 -1.405 -2.418; H 1.795 1.775 -1.770; H 0.340 1.352 -2.709; H 1.944 0.808 -3.261; H 3.049 -0.020 -0.458; H 3.211 -1.007 -1.935; H 2.477 -1.709 -0.471; H 0.399 -2.344 -1.854; H -0.476 -1.091 -2.771; H 1.139 -1.622 -3.306", "run_times": ["ωB97X-D3(BJ) relaxations of a neutral species, with its vibrations, and its single points in four functionals and with spin–orbit coupling, and its ions at that structure, its Hartree–Fock orbitals and its dipole in small fields, in PySCF (15 atoms): 982 s on 4 vCPUs (AMD EPYC).", "ωB97X-D3(BJ) single points of a neutral and its cation, with the neutral's Hartree–Fock orbitals and G0W0 levels, in PySCF (15 atoms): 129 s on 4 vCPUs (AMD EPYC)."]}